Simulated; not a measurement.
{"formula": "Sc2RuAl3", "space_group": "R-3m", "property": "relaxed structure and formation energy", "method": {"name": "r²SCAN", "program": "dft", "known_error": "On alloys and other crystals with few anions or none in our tests, it missed measured formation enthalpies by 0.05 eV per atom and volumes by 1.5% on average. Its competing phases and elements may have used any of our builds. Put on one zero, their energies agreed within 0.13 meV per atom in nine of ten, but about one magnetic run in fifty ended in another state."}, "notes": ["A learned potential took the relaxation's first steps, and DFT finished it. No distortion of lower symmetry was looked for, except any that an order of spins or orbitals brings, so the crystal may be unstable against one.", "The hull is built from a list of measured and predicted phases of these elements, in the same method. Most of those were relaxed by a learned potential and then loosely by DFT, which in a few left the potential's cell as it was.", "In our tests the cohesive energies of 22 transition metals missed by 0.4 eV per atom on average, and a compound carries its elements' errors in proportion.", "The states at the Fermi level are averaged over about 0.1 eV.", "The formation energy is relative to hcp Sc (ferromagnetic in r²SCAN, unlike the real metal; the moments lower that metal by about 40 meV per Sc atom), hcp Ru and fcc Al."], "structure": {"cell": {"a": 5.277, "c": 12.775}, "sites": [["Sc", "6c", 0, 0, 0.3722], ["Ru", "3a", 0, 0, 0], ["Al", "9d", 0.5, 0, 0.5]], "relaxed_in": "r²SCAN", "before_relaxation": {"source": "a calculated one from the Alexandria database", "space_group": "R-3m", "cell": {"a": 5.303, "c": 12.787}, "sites": [["Sc", "6c", 0, 0, 0.3723], ["Ru", "3a", 0, 0, 0], ["Al", "9d", 0.5, 0, 0.5]]}}, "values": {"formation_energy_eV_per_atom": -0.663, "energy_above_hull_meV_per_atom": 35, "cohesive_energy_eV_per_atom": 4.85, "band_gap_eV": 0.0, "states_at_fermi_level_per_eV_per_atom": 0.64, "unenhanced_sommerfeld_coefficient_mJ_per_K2_per_mol_of_atoms": 1.5, "density_g_per_cm3": 4.4, "volume_Å3_per_atom": 17.11, "magnetic_order": "none", "dimensions_of_bonding": 3, "is_polar": false, "nearest_neighbours_Å": {"Ru–Al": 2.62, "Sc–Al": 3.04}, "neighbours": {"Sc": "9 Al (3 at 3.04 and 6 at 3.10 Å), 3 Ru at 3.09 Å and 4 Sc (3 at 3.20 and 1 at 3.27 Å)", "Ru": "6 Al at 2.62 Å and 6 Sc at 3.09 Å [icosahedron]", "Al": "2 Ru at 2.62 Å, 4 Al at 2.64 Å and 6 Sc (2 at 3.04 and 4 at 3.10 Å) [icosahedron]"}, "lowest_mixture_of_other_formulas": [{"formula": "Sc6Ru5Al7", "space_group": "P6_3/mcm", "share_of_atoms": 0.6, "formation_energy_eV_per_atom": -0.714, "structure_is_by_analogy": true}, {"formula": "ScAl2", "space_group": "Fd-3m", "share_of_atoms": 0.4, "formation_energy_eV_per_atom": -0.53, "structure_is_from": "the Materials Project"}], "energy_above_that_mixture_meV_per_atom": -22}, "notes_on_the_results": {"notes": ["The crystal lies 35 meV per atom above another structure of this formula, one from the Materials Project in space group P6_3/mmc. That structure has a formation energy of −0.698 eV per atom and 17.1 Å³ per atom, and is listed with 12 atoms in its primitive cell. On its own mesh of k-points, that structure's gap is zero in r²SCAN. The Materials Project or the COD lists a sample in that space group.", "No lower state came from starting with parallel or opposed spins."]}, "run_times": {"relaxation_and_ground_state": ["The learned potential PET-MAD, first guess at the structure, which DFT may not use (6 atoms): 15 s on 4 vCPUs (AMD EPYC).", "r²SCAN single point, 10 runs: from 5 s (6 atoms, 400 k-points, light settings) to 28 s (12 atoms, 200 k-points, spin-polarised, light settings) on 4 vCPUs (Intel Xeon), summing to 2.0 min.", "r²SCAN single point, 2 runs (12 atoms, 200 k-points, spin-polarised, light settings): 11 to 15 s each on 16 vCPUs (Intel Xeon).", "r²SCAN relaxation (6 atoms, 7×7×7 k-mesh, 5 steps): 8 s on 4 vCPUs (Intel Xeon).", "r²SCAN single point with band energies (6 atoms, 432 k-points, bands at 247 k-points): 15 s on 4 vCPUs (Intel Xeon).", "Together these used 17 vCPU-minutes."]}}